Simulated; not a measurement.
{"property": "capture of carriers at a defect's level", "host": "Hf₀.₅Zr₀.₅O₂ in hafnia's polar orthorhombic form, with Hf and Zr in alternate (001) planes", "formula": "HfZrO4", "space_group": "Pc", "defect": "C on a site of O next to Sr on a site of Hf", "symbol": "C_O–Sr_Hf", "level": "(-2/-3)", "lies_on": "site 4 of O's 4 kinds (2 Hf and 2 Zr at a mean 2.19 Å in the crystal)", "method": "Every value is calculated by DFT, and not measured, in our plane-wave PAW DFT code. Each is under its method's name: the screened hybrid HSE06; DD-r²SCAN, which is r²SCAN with a share of 1/ε∞ = 0.205 of unscreened exact exchange; the middle-range hybrid HISS; or plain r²SCAN, whose gap is too narrow. The cell has 144 sites, on r²SCAN's lattice, with one mean-value k-point and smooth cutoffs centred on 510 eV (HSE06 and HISS) and 540 eV (DD-r²SCAN and r²SCAN). Each charge's start came from a search of many sites, shapes and spins in r²SCAN and HSE06, on an earlier build. HSE06 relaxed those starts. To find two states that a downhill path joins, one charge's structure is then given the other charge and relaxed. Each method relaxed both states at those spins, and followed each along the line through the minima, with closed shells kept unpolarised. Lower electronic states were searched for at both minima's structures, and not at the other points. The points take a looser SCF tolerance than the default, which moved a test's energy by under 0.2 meV. Where the carrier leaves its orbital on the defect, the difference of the two curves is extended as a straight line. Levels have Kumagai and Oba's correction (Phys. Rev. B 89, 195205), and count from that method's own band edges. The ions beyond the cell are added, as a second vibration that a point charge displaces, to the relaxation energies, Huang–Rhys factors, light, barriers and cross-sections. Cross-sections follow Alkauskas, Yan and Van de Walle (Phys. Rev. B 90, 075202), on each method's anharmonic curves. All take HSE06's electron–phonon coupling with the bands within 26 meV of the edge, uncorrected for the cell's charge, and a point charge's Sommerfeld factor at HSE06's harmonic mean mass. That analysis is by our own code. There is no spin–orbit coupling, dispersion term, vibrational entropy or narrowing of the gap by vibrations.", "lab_check": {"result": "This kind missed most of the marks that were set before it was compared with measurements. Only its levels passed. The figures are HSE06's, mostly for Si, Ge and GaN, and no gate oxide or silicon nitride was checked.", "levels": "Passed in HSE06 and DD-r²SCAN, and missed in the other two. 55 of 57 were found, and missed by 0.13 eV on average (10% of the gap), and by up to 0.67. DD-r²SCAN's missed by 0.13, HISS's by 0.18 and r²SCAN's by 0.28. Differences within a host missed by 0.14 eV, which is 90% of their mean size, though those over 0.2 eV had the right sign in 93% of pairs. The only three in oxides (Ga₂O₃ and ZnO) were all about 0.4 eV too shallow (34 to 71% of their depth). HSE06's gaps of GaN and AlN are 8% too narrow, and the other hybrids' 5 to 16% too wide. Oxides' gaps may be further off.", "relaxation_energies": "Missed. 20 were too large by 0.17 eV on average (53% of the measured mean), as an offset and not a factor, and the other hybrids' were larger still. In GaN about 0.07 eV of that comes from how the measured ones are defined. Changes within a host were good to 28%, and those over 0.1 eV had the right sign in 96% of pairs. Ten phonon energies were 37% too low, largely as they leave out the ions beyond the cell.", "light": "Missed. All 16 energies were too low, by 0.45 eV on average (17%; DD-r²SCAN's missed by 12% and HISS's by 11%) and by up to 1.3 in ZnO, though changes over 0.2 eV within a host all had the right sign. Ten widths in GaN were within 11% on average, but their order was unreliable.", "cross_sections": "Missed badly. 30 of 44 got a value. The 16 that release under three times their relaxation energy were off by a median factor of 10, and by up to 10⁵. The other 14 were off by a median factor of about 6,000, and by up to 10¹⁰ or more, nearly all too low, as were all 7 at attractive centres.", "barriers": "Missed. The cross-sections' own had a value for only 11, which missed by 0.02 eV on average, or as much as their size. Of the 16 classical barriers on the curves, 8 were under 0.1 eV, and the rest were 0.12 to 2.3 eV. So a high barrier or a small cross-section here doesn't show that the real capture is slow."}, "known_error": "A random sample, of 69 levels of 25 defects, was repeated in HSE06 in a cell about twice as large, at one k-point. In gaps over 2 eV the levels moved by 0.3% of the gap on average, the relaxation energies by 1.5% of their mean and the barriers by 5% of theirs. In narrower gaps those were 1.3%, 7% and 27%, the last mostly in a few cases. Cross-sections typically moved under twofold, but at worst by over 10⁵ (in Ge). By the later, fuller set of those repeats, about one in nine distances between the minima, and one in seven Huang–Rhys factors, moved by 10% or more. Searching 26 crossings in all coordinates changed their barriers by about 20% of their mean, and lowered 5 by over 0.1 eV. In a small cell, VASP's HSE06 repeated 172 sums of the two relaxation energies to 0.3% of their mean in the wider gaps, and to 0.5% in the narrower. In one more it ended in another electronic state, and was 55% higher. A barrier that rests on an extended curve is rough. Searching 61 defects again, with three times the random moves, found a lower state at 7 of their 183 stable charges (4%).", "definitions": "Q is the mass-weighted distance along the straight line from the higher charge's minimum (x = 0) to the lower's (x = 1). A charge's relaxation energy is its energy at the other's structure above its own minimum. Its phonon energy is from the cell's curvature along Q about that minimum, and its Huang–Rhys factor counts the phonons in its relaxation. A barrier on the curves is the least classical energy at which the two states meet, with the carrier at its band's edge. Tunnelling or a crossing off the line can make a real activation energy far lower, and a repulsive centre's field adds to it. Marcus's is (released − λ)²/4λ, for the mean relaxation energy λ, where the two are within twofold. A capture is inverted if it releases more than the final charge's relaxation energy. Light's energies are vertical ones, between the level and that band's edge. They're given where they lie in the gap and both charges keep the carrier on the defect, and don't show that it glows. A width is at half height, for a Gaussian. It takes one vibration along the line for all those in the cell, and so is narrower than they would give wherever soft and stiff ones both take part. A cross-section is for direct capture by many phonons alone, into one final structure, and is the coefficient over √(3kT/m), with the density-of-states mass. It leaves out capture through excited or hydrogen-like states, other vibrations, Auger capture and light, so a real one can be far larger. The carrier is taken to be in its band, though many oxides trap holes by themselves. A host's atom between the sites, with an empty site beside it, has sometimes just swung aside by about 1 Å, with its bonds whole. A small v is a vacancy.", "notes_with_values_in_HSE06_unless_they_name_another_method": ["In this host HSE06 traps a hole with no defect, about 0.35 eV from its band's edge. So a defect binds one only by as much as its level is deeper than that.", "Some of these results are doubtful; see the notes after them."], "band_gap_eV": {"HSE06": 5.62, "DD-r²SCAN": 6.33, "HISS": 6.49, "r²SCAN": 4.47}, "level_above_valence_band_eV": {"HSE06": 4.17, "DD-r²SCAN": 4.41, "HISS": 4.75, "r²SCAN": 3.29}, "distance_between_the_minima_u½Å": {"HSE06": 5.22, "DD-r²SCAN": 5.23, "HISS": 5.23, "r²SCAN": 5.27}, "longest_move_of_an_atom_Å": {"HSE06": 0.53, "DD-r²SCAN": 0.53, "HISS": 0.54, "r²SCAN": 0.53}, "part_of_each_relaxation_energy_from_ions_beyond_the_cell_eV": 0.29, "states": [{"charge": -2, "net_spin_μB": 0, "structure_in_HSE06": "One C lies 0.76 Å from a 4-fold site of O, with 1 O at 1.55 Å, 2 Zr at 2.09 to 2.32 Å, 1 Hf at 2.11 Å and 1 Sr at 2.54 Å. One Sr lies on a 7-fold site of Hf, with 7 O at 2.32 to 2.88 Å and 1 C at 2.54 Å. Those two atoms are 2.54 Å apart.", "relaxation_energy_eV": {"HSE06": 2.11, "DD-r²SCAN": 2.1, "HISS": 2.16, "r²SCAN": 1.93}, "phonon_energy_meV": {"HSE06": 40, "DD-r²SCAN": 40, "HISS": 41, "r²SCAN": 37}, "Huang_Rhys_factor": {"HSE06": 49.0, "DD-r²SCAN": 49.0, "HISS": 49.0, "r²SCAN": 48.0}}, {"charge": -3, "net_spin_μB": 1, "structure_in_HSE06": "One C lies on a 4-fold site of O, with 2 Zr at 2.11 to 2.14 Å, 1 Hf at 2.15 Å, 1 Sr at 2.33 Å and 3 O at 2.40 to 2.64 Å. One Sr lies on a 7-fold site of Hf, with 6 O at 2.27 to 2.49 Å and 1 C at 2.33 Å. Those two atoms are 2.33 Å apart.", "relaxation_is_a_rough_one_from_an_extended_curve_in": "HSE06, DD-r²SCAN, HISS and r²SCAN", "relaxation_energy_eV": {"HSE06": 2.67, "DD-r²SCAN": 2.87, "HISS": 3.03, "r²SCAN": 2.53}, "phonon_energy_meV": {"HSE06": 29, "DD-r²SCAN": 30, "HISS": 31, "r²SCAN": 28}, "Huang_Rhys_factor": {"HSE06": 85.0, "DD-r²SCAN": 89.0, "HISS": 91.0, "r²SCAN": 82.0}}], "electron_capture": {"reaction": "C_O–Sr_Hf(-2) + e⁻ → C_O–Sr_Hf(-3)", "centre": "repulsive", "energy_released_eV": {"HSE06": 1.44, "DD-r²SCAN": 1.92, "HISS": 1.75, "r²SCAN": 1.18}, "barrier_rests_on_an_extended_curve_in": "HSE06, DD-r²SCAN, HISS and r²SCAN", "Marcus's_barrier_eV": {"HSE06": 0.09, "DD-r²SCAN": 0.03, "HISS": 0.07, "r²SCAN": 0.12}, "absorbed_light_that_frees_the_carrier_eV": {"HSE06": 3.55, "DD-r²SCAN": 4.02, "HISS": 3.91, "r²SCAN": 3.11}, "direct_multiphonon_cross_section_at_300_K_cm²": {"HSE06": 1.5e-21, "DD-r²SCAN": 4.2e-20, "HISS": 2.2e-21, "r²SCAN": 2.8e-22}, "its_range_among_the_hybrids_in_decades": 1.4, "in_HSE06": {"coupling_eV_per_u½Å": 0.011, "coupling_taken_at": "C_O–Sr_Hf(-3)", "Sommerfeld_factor_at_300_K": 0.0004, "coefficient_at_300_K_cm³_per_s": 1.3e-14, "cross_section_cm²": {"150 K": 2.4e-24, "450 K": 3e-20}, "its_activation_energy_near_300_K_eV": 0.22}}, "hole_capture": {"reaction": "C_O–Sr_Hf(-3) + h⁺ → C_O–Sr_Hf(-2)", "centre": "attractive", "energy_released_eV": {"HSE06": 4.17, "DD-r²SCAN": 4.41, "HISS": 4.75, "r²SCAN": 3.29}, "barrier_on_the_curves_eV": {"HSE06": "not found, as the level stops moving", "DD-r²SCAN": "not found, as the level stops moving", "HISS": "not found, as the level stops moving"}, "Marcus's_barrier_eV": {"HSE06": 0.33, "DD-r²SCAN": 0.37, "HISS": 0.44, "r²SCAN": 0.12}, "emitted_light_eV": {"HSE06": 2.07, "DD-r²SCAN": 2.31, "HISS": 2.58, "r²SCAN": 1.35}, "its_width_at_0_K_eV": {"HSE06": 0.47, "DD-r²SCAN": 0.47, "HISS": 0.47, "r²SCAN": 0.45}, "doubts_on_the_cross_section": "An attractive centre often captures much faster through its hydrogen-like states.", "direct_multiphonon_cross_section_at_300_K_cm²": {"r²SCAN": 6.8e-21}, "in_HSE06": {"coupling_eV_per_u½Å": 0.012, "coupling_taken_at": "C_O–Sr_Hf(-3)", "Sommerfeld_factor_at_300_K": 27.0}}, "agreement_between_methods": {"the_level_lies": {"in the gap's upper half": "HSE06, DD-r²SCAN, HISS and r²SCAN"}, "the_electron's_capture_is": {"not inverted": "HSE06, DD-r²SCAN, HISS and r²SCAN"}, "the_hole's_capture_is": {"inverted": "HSE06, DD-r²SCAN, HISS and r²SCAN"}, "range_of_λ_among_the_hybrids_as_percent_of_its_mean": 8}, "atoms_in_HSE06": {"orbital_that_takes_the_carrier": "By Löwdin's projections at x = 0.4 and one k-point, which can make like atoms differ, it has 37% on C1 (mostly p), 16% on Zr2 (mostly d), 16% on O1 (mostly p) and 6% on Zr1 (mostly d), and 1% on the half of the atoms that is furthest from the defect.", "bonds_and_near_distances_that_change_most_Å_from_-2_to_-3": ["O1–C1 1.550 → 2.403", "Zr1–O11 2.840 → 3.127", "O10–Sr1 2.880 → 3.148", "Zr3–O1 2.180 → 1.969", "C1–Sr1 2.541 → 2.335", "Zr2–C1 2.324 → 2.142"], "columns": "atom | place at x = 0, in Å from the defect's middle | move to x = 1, in Å | moments at x = 0 and 1, in μB | Bader charges likewise", "nearest_atoms": ["C1 | -0.72 -0.81 0.66 | 0.09 0.52 -0.09 | 0.00 0.53 | -1.01 -1.50", "Sr1 | 0.72 0.81 -0.66 | 0.12 0.09 -0.14 | 0.00 0.09 | 1.58 1.55", "O1 | -1.25 -2.21 1.08 | 0.02 -0.38 -0.10 | 0.00 0.07 | -1.24 -1.34", "Zr1 | 0.78 -1.59 1.88 | -0.18 0.07 -0.13 | 0.00 0.06 | 2.54 2.55", "Hf1 | -1.86 -1.50 -0.98 | 0.10 0.01 0.16 | 0.00 0.04 | 2.61 2.66", "O2 | -0.08 2.72 -1.69 | -0.04 0.02 -0.02 | 0.00 0.00 | -1.35 -1.36", "Zr2 | -2.08 0.76 1.70 | 0.01 0.06 0.00 | 0.00 0.07 | 2.62 2.58", "O3 | 1.50 1.88 1.37 | 0.01 0.05 -0.07 | 0.00 0.00 | -1.34 -1.34", "O4 | 2.30 -0.57 0.60 | -0.03 0.00 -0.04 | 0.00 0.01 | -1.38 -1.37", "O5 | -0.83 -0.26 -2.22 | 0.01 -0.03 -0.01 | 0.00 0.01 | -1.37 -1.37", "O6 | 2.06 -0.65 -2.15 | 0.03 -0.02 -0.04 | 0.00 0.00 | -1.39 -1.39", "O7 | 2.68 1.98 -1.68 | 0.08 0.00 -0.03 | 0.00 0.01 | -1.36 -1.36", "O8 | -3.27 -0.54 0.38 | 0.01 -0.03 0.05 | 0.00 0.02 | -1.38 -1.39", "O9 | -0.66 -0.08 3.12 | -0.05 -0.04 0.00 | 0.00 0.02 | -1.38 -1.38", "O10 | -1.13 2.39 0.89 | -0.06 0.16 0.06 | 0.00 0.02 | -1.40 -1.39", "Zr3 | -2.10 -4.11 1.73 | 0.01 -0.09 -0.01 | 0.00 0.01 | 2.73 2.71", "O11 | 2.58 -3.13 3.45 | 0.03 -0.04 0.04 | 0.00 0.00 | -1.40 -1.39"]}, "curves_in_HSE06": {"columns": "x | Q in u½Å | the cell's energy in eV above its own minimum, of C_O–Sr_Hf(-2) | of C_O–Sr_Hf(-3). Brackets mark a point that the curve leaves out, as one charge's electrons are changing their state there or before it, and a dash one that wasn't obtained.", "points": ["-0.50 | -2.63 | 2.673 | (4.425)", "-0.40 | -2.11 | 1.459 | (3.212)", "-0.29 | -1.53 | 0.637 | (2.391)", "-0.20 | -1.06 | 0.270 | (2.025)", "0.00 | 0.00 | 0.000 | (1.748)", "0.20 | 1.04 | 0.153 | (1.492)", "0.40 | 2.09 | 0.491 | 0.950", "0.60 | 3.13 | 0.907 | 0.437", "0.80 | 4.18 | 1.352 | 0.111", "1.00 | 5.22 | 1.822 | 0.000", "1.23 | 6.40 | 2.425 | 0.146", "1.46 | 7.61 | 3.192 | 0.609", "1.69 | 8.81 | (4.177) | 1.406", "1.93 | 10.06 | (5.492) | 2.600"]}, "host_crystal": {"primitive_cell_Å": ["0.0000 5.0511 0.0000", "-0.0077 0.0000 5.0781", "5.2654 0.0000 -0.0080"], "supercell_matrix": [[-2, 1, -1], [1, -2, -1], [-1, -2, 1]], "nearest_image_Å": 12.5, "means_over_directions_in_r²SCAN": {"optical_permittivity": 4.88, "static_permittivity": 23.6, "mean_longitudinal_optical_phonon_meV": 83}, "masses_of_one_band_and_valley_in_HSE06": {"electron": {"density_of_states": 1.8, "harmonic_mean": 1.8}, "hole": {"density_of_states": 2.5, "harmonic_mean": 1.7}}}, "notes_on_the_results": {"notes_with_values_in_HSE06_unless_they_name_another_method": ["At the other charge's structure C_O–Sr_Hf(-2) has a lower electronic state than the one whose values are given: by 0.14 eV in HSE06 (net spin 0 μB), 0.29 eV in DD-r²SCAN (net spin 0 μB), 0.22 eV in HISS (net spin 2 μB) and 0.21 eV in r²SCAN (net spin 0 μB).", "This C_O–Sr_Hf(-3) lies 0.19 eV above the lowest that was found at that charge, and so is metastable. The level between the two charges' lowest states is at 3.99 eV from the valence band's edge.", "In the search for starts this pair at -3 lay above its separated parts at every Fermi level, so there it isn't bound, and would last only while they can't move.", "In HSE06, DD-r²SCAN and HISS the level stops moving along the line before it reaches the valence band. An excited state, which an extended curve may follow, or other motions could still take it there, so this doesn't show that holes are captured slowly.", "In HSE06, DD-r²SCAN, HISS and r²SCAN the carrier changes its orbital on the defect between the minima. The curves keep to one orbital, so barriers beyond that change are less sure."]}, "run_times": ["HSE06 relaxation and search for lower electronic states in our DFT code, 4 runs (144 atoms): 29 to 45 s each on one H100.", "HSE06 in our DFT code: both charges' relaxations, the points of both curves, and the searches for lower electronic states (144 atoms): 371 s on one H100.", "HSE06 relaxation of the perfect supercell, and band edges in the primitive cell, in our DFT code (144 atoms): 24 s on one H200.", "HSE06 electron–phonon couplings with the band edges in our DFT code (144 atoms): 116 s on one H100.", "DD-r²SCAN in our DFT code: both charges' relaxations, the points of both curves, and the searches for lower electronic states (144 atoms): 363 s on one H100.", "DD-r²SCAN relaxation of the perfect supercell, and band edges in the primitive cell, in our DFT code (144 atoms): 24 s on one H200.", "HISS in our DFT code: both charges' relaxations, the points of both curves, and the searches for lower electronic states (144 atoms): 347 s on one H100.", "HISS relaxation of the perfect supercell, and band edges in the primitive cell, in our DFT code (144 atoms): 34 s on one H200.", "r²SCAN in our DFT code: both charges' relaxations, the points of both curves, and the searches for lower electronic states (144 atoms): 1,397 s on 32 vCPUs (Intel Xeon 6975P-C).", "r²SCAN relaxation of the perfect supercell, and band edges in the primitive cell, in our DFT code (144 atoms): 17 s on 32 vCPUs (AMD EPYC)."]}